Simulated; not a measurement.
{"formula": "Li3PaBr2Cl6", "space_group": "C2/m", "property": "spin–orbit splittings at the band edges", "method": {"name": "r²SCAN with spin–orbit coupling", "program": "dft", "known_error": "In our tests on 11 semiconductors with no atom heavier than tellurium, r²SCAN's split-off energies were typically 5% under the measured ones (in Carrier and Wei, arXiv:cond-mat/0403409), while its gaps are usually too narrow, and its spin splittings have had only one test against measurement (Sakano et al., arXiv:1205.3005)."}, "notes": ["The bands, and so the gap, were made self-consistent with spin–orbit coupling, with no atom moved.", "The crystal has an inversion, which with time reversal keeps every level twofold, so no band's spins are split.", "Coordinates of k are in the reciprocal axes of the conventional cell.", "The remaining notes are on the crystal's structure and ground state.", "Few compounds of Pa have been made, so a missing competing phase is likelier than usual.", "Where empty 5f levels set the gap, that in r²SCAN+rVV10 can be far narrower than a hybrid functional's, and we haven't tested it against measurement.", "With spin–orbit coupling a gap in r²SCAN+rVV10 is usually too narrow, so it needn't be nearer the real one than the gap without."], "values": {"r²SCAN_gap_without_the_coupling_eV": 1.39, "r²SCAN_gap_with_the_coupling_eV": 1.18, "valence_top_at": "zone-boundary point k = (0, 0, 0.5)", "conduction_bottom_at": "Γ", "valence_spin_splitting_meV": 0, "valence_spin_splitting_coefficient_α_eV_Å": 0, "conduction_spin_splitting_meV": 0, "conduction_spin_splitting_coefficient_α_eV_Å": 0}, "structure": {"cell": {"a": 13.299, "b": 7.505, "c": 5.943, "beta": 95.52}, "sites": [["Li", "2a", 0, 0, 0], ["Li", "4f", 0.25, 0.25, 0.5], ["Pa", "2d", 0, 0.5, 0.5], ["Br", "4i", 0.1642, 0, 0.2561], ["Cl", "4i", 0.3484, 0, 0.7371], ["Cl", "8j", 0.0876, 0.2593, 0.7508]], "relaxed_in": "r²SCAN+rVV10", "starting_structure": "a calculated one from the Alexandria database"}, "ground_state": {"method": "r²SCAN+rVV10", "program": "dft", "energy_above_hull_meV_per_atom": 61, "magnetic_order": "none"}, "notes_on_the_results": {"notes": ["Without the coupling, neither edge is a threefold level that lies clear of the other bands, so no split-off energy is given."]}, "run_times": {"this_property": ["r²SCAN single point, 2 runs (12 atoms): 14 s (30 k-points) and 39 s (150 k-points) on 4 vCPUs (Intel Xeon).", "r²SCAN single point with band energies (12 atoms, 30 k-points, bands at 77 k-points): 4 s on 16 vCPUs (AMD EPYC).", "r²SCAN single point with band energies, 2 runs (12 atoms, 30 k-points): 15 s (bands at 17 k-points) and 19 s (bands at 20 k-points) on 4 vCPUs (Intel Xeon).", "r²SCAN+SOC single point with band energies (12 atoms, 30 k-points, with a search for the band edges over many further k-points): 8 s on 16 vCPUs (AMD EPYC).", "Together these used 9.0 vCPU-minutes."]}}